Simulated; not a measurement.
{"formula": "Lu2Mo3O12", "space_group": "Pbcn", "property": "point defect", "of": {"defect": "Mg on Lu's site"}, "method": {"name": "r²SCAN supercell at one k-point, searched from several starting structures in PBEsol, relaxed in VASP, given its energies by single points in our DFT code, corrected for its size, and set against HSE06's band edges", "program": "VASP 6.6.1 for the supercells' structures, with our DFT code for their energies, our DFT code for the band edges and the permittivity, and pydefect 0.10.1 for the correction", "known_error": "Twenty-four acceptors' levels were 0.26 eV from measured ones on average, and mostly too deep, and localised holes were up to 0.8 eV too deep; formation energies were 0.5 eV off for Schottky and Frenkel pairs, nearly all in halides, and a like calculation of neutral oxygen vacancies was 0.8 eV off. All those tests but the oxygen vacancies' had VASP's energies for the supercells, and not our DFT code's. The cells weren't relaxed again in our DFT code, which would usually change the energies only slightly. A capture's relaxation and emission peak are more sensitive to that."}, "notes": ["Charges from +3 to −1 were calculated, in a supercell of 68 atoms whose images lie 9.9 Å apart. There, at one mean-value k-point, away from Γ, VASP relaxed 18 defect structures with PBEsol, and then, with r²SCAN, the best at each charge that the defect held. A relaxation stops, often at its first step in the second functional, once it is predicted to gain under 4 meV more in the first or 8 meV in the second, and that gain is counted. One that runs out of steps may have up to 50 meV left. The size correction (after Kumagai and Oba) uses a static permittivity of 6.7 to 7.3 by axis.", "This Mg has no valence electron left to give once the defect's charge is −1, so at +1 the further holes are on the host's atoms. Only the nearest neighbours are listed, so longer bonds may be left out. In such a compound of Mo, HSE06's gap may be too wide as well as too narrow, and the levels' depths err with it. The edges' error also passes into the formation energies of charged states, and of those with a shallow or localised carrier.", "The remaining notes are on the crystal's structure and ground state.", "In a wide-gap oxide of Ti, V, Nb, Ta, Mo or W, the gap in r²SCAN is typically 0 to 15% below the measured edge of absorption, by our tests."], "caution": "Some of these results are doubtful; see the notes after them.", "values": {"host_band_gap_eV": 5.49, "stable_charges": [1, 0, -1], "transition_levels": [{"charges": "+1/0", "above_valence_band_eV": null, "below_conduction_band_eV": null}, {"charges": "0/-1", "above_valence_band_eV": 1.46, "below_conduction_band_eV": 4.02, "kind": "hole localised at the defect"}], "formation_energy_with_fermi_level_at_valence_band_top_eV": {"+1": null, "0": 2.21, "-1": 3.67}, "formation_energy_with_fermi_level_in_mid_gap_eV": 0.93, "growth_for_these_energies": {"favours_the_defect": "most", "chemical_potentials_from_elements_at_0_K_eV": {"Mg": -5.53, "Lu": -8.86}, "in_equilibrium_with": ["O₂ gas at 1000 K and 1 bar", "solid Lu₂Mo₄O₁₅ from the Materials Project", "solid MgMoO₄ from the Materials Project"]}, "unpaired_electrons": {"+1": null, "0": 1, "-1": 0}, "capture_of_a_carrier": {"charge_before": 0, "captures": "electron", "zero_phonon_line_eV": 4.02, "relaxation_energy_eV": 0.96, "mean_phonon_energy_meV": 77, "huang_rhys_factor": 12.4, "classical_barrier_to_nonradiative_capture_eV": 2.44, "emission_peak_if_radiative_eV": 3.06, "emission_width_at_300_K_eV": 0.67}}, "structure": {"cell": {"a": 13.753, "b": 9.877, "c": 9.982}, "sites": [["Lu", "8d", 0.1183, 0.2492, 0.0338], ["Mo", "4c", 0, 0.974, 0.25], ["Mo", "8d", 0.1439, 0.3939, 0.383], ["O", "8d", 0.0312, 0.3221, 0.4268], ["O", "8d", 0.0602, 0.1286, 0.8682], ["O", "8d", 0.0858, 0.0778, 0.1684], ["O", "8d", 0.1399, 0.4298, 0.9102], ["O", "8d", 0.1668, 0.3616, 0.2122], ["O", "8d", 0.2364, 0.3216, 0.4826]], "relaxed_in": "r²SCAN", "starting_structure": "a calculated one from the Materials Project"}, "ground_state": {"method": "r²SCAN", "program": "our DFT code", "energy_above_hull_meV_per_atom": 0, "magnetic_order": "none"}, "notes_on_the_results": {"notes": ["Aligned by the mean electrostatic potential, HSE06's valence-band top lies 0.72 eV below r²SCAN's, and its conduction-band bottom 0.37 eV above r²SCAN's, whose gap is 4.39 eV with the supercell's settings. Unless it is said below, a deep level stays put while those edges move, so its depth changes by that edge's shift.", "The formation energies and levels are from single points in our DFT code with r²SCAN, at the same k-point, on the structures that VASP relaxed: the perfect cell's and the defect's at charges of +3, +2, +1, 0 and −1, and also as the trapped hole distorts it. The elements' energies are our DFT code's too, as the chemical potentials are. The structures, the spins, the orbitals that decide which states count and the relaxation that follows a capture are VASP's. So are r²SCAN's own gap and band edges above, and the energy by which the perfect crystal traps a carrier, which therefore compares only roughly with the energies here.", "The level (+1/0) isn't settled, since if the localised hole comes out too deep, it comes out too near the valence band. At the level (0/−1) the hole is localised on a single O (one with 1 Mg and 1 Mo neighbours). Its energy is taken from the orbital that it empties, in the distorted cell with that orbital filled, since r²SCAN would spread it out, and moves with the valence-band top from r²SCAN to HSE06.", "At a charge of −1, it has 6 O at 2.09 to 2.12 Å, where Lu had 6 O at 2.18 to 2.21 Å. At a charge of +1, it has 6 O at 1.98 to 2.28 Å, where Lu had 6 O at 2.18 to 2.21 Å, and lies 0.5 Å off the site, and 3 O atoms have moved 0.7 to 0.9 Å off their sites, and two O have formed a bond of 1.49 Å. At a charge of 0 the defect has the localised hole. 54% of its orbital is on one O, with 27% in all on two more O nearby. The first O's bond to Mo, of 1.74 Å, lengthens by 0.09 Å, and its bond to Mg, of 2.12 Å, lengthens by 0.03 Å.", "At a charge of 0 the defect can capture an electron from the conduction-band bottom, which frees 4.02 eV. The atoms then move, by 3.2 amu^½ Å in mass-weighted distance, and give 0.96 eV to phonons, so the emission peaks at 3.06 eV. Of that relaxation, 0.36 eV is the correction for the cell's size, mostly for the ions' polarisation beyond it. The motion and its forces are only those within the cell. By the forces that set off that motion, the phonons' mean energy is 77 meV, and so the Huang–Rhys factor is 12. That makes the band 0.64 eV wide at half its height in the cold, and 0.67 eV at 300 K. The two states' parabolas cross 2.4 eV up, which is the classical barrier to capture without light. Any error in HSE06's gap passes into these energies. Stiff modes rule the phonons' mean energy, so the Huang–Rhys factor is a lower bound. The electron is taken from its band's edge, though by this method it first traps itself in this crystal, by 0.71 eV, which would lower the zero-phonon line by as much. In our tests in GaN, this method's emission peaks were 0.15 to 0.9 eV too low.", "By this method a hole also traps itself in the perfect crystal, by 0.65 eV, so no more than the rest of its depth binds it to the defect.", "O₂ is taken as no richer than at 1000 K and 1 bar, and all else is at 0 K. With the Fermi level less than 1.82 eV below the conduction-band bottom its energy is below zero, so it would form until it had pushed the Fermi level back.", "With two or more holes, this defect may have a lower structure than the search found, since two O atoms can then bond, and not every pair was tried. So the values that this is likeliest to change aren't given, and the others are for the structures that were found."]}, "run_times": {"this_property": ["Our DFT code, r²SCAN single point (68 atoms, 8 k-points): 43 s on 4 vCPUs (Intel Xeon 6975P-C).", "Our DFT code, HSE06 single point with band energies (68 atoms, 4 k-points, bands at 4 k-points): 17 min on 32 vCPUs (AMD EPYC).", "Our DFT code, r²SCAN single point with band energies (68 atoms, 3×3×3 k-mesh, bands at 4 k-points): 2.1 min on 4 vCPUs (Intel Xeon Platinum 8259CL).", "Our DFT code, r²SCAN DFPT Γ-point phonons, permittivity and Born charges with their ground state (68 atoms, 8 k-points, further k-points of its own for the field's response): 8.0 min on 16 vCPUs (AMD EPYC).", "pydefect, finite-size charge corrections, 30 runs: 2 to 4 s each on 4 vCPUs, summing to 74 s.", "Our DFT code, r²SCAN single point, 7 runs (68 atoms, 1 k-point): from 49 s to 2.9 min (spin-polarised, charged cell) on 4 vCPUs (Intel Xeon), summing to 11 min.", "Our DFT code, r²SCAN single point with band energies (68 atoms, 3×3×3 k-mesh, bands at 11 k-points): 4.2 min on 4 vCPUs (Intel Xeon).", "Its runs, timed or not, include those on the perfect crystal, and any on an element, but not those behind its hull of competing phases."]}}